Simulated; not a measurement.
{"formula": "TiTaC2", "space_group": "P4/mmm", "property": "core-level shift in X-ray photoemission", "of": {"line": "Ti 2p", "reference": "titanium, in space group 194"}, "method": {"name": "r²SCAN without spin–orbit coupling, with a core electron lifted to the Fermi level on one atom in a supercell of 32 atoms, and the valence electrons relaxed (ΔSCF). Our own script subtracts the reference crystal's result", "program": "VASP 6.6.1", "known_error": "In our tests on 43 lines of metals it missed the measured shifts by 0.3 eV on average, and Pd's and Pt's in intermetallics were about 0.6 too high."}, "notes": ["A positive shift is a higher binding energy than the reference's. The initial-state part is from the level's depth in the ground state, and the screening part is positive where the hole is screened less well than in the reference. Satellites, vibrations and surfaces are left out.", "The level's depth is from the crystal's own cell, and the screening part from two runs of the supercell with the same settings, with the hole and without. There the hole's atom is a species of its own, and the others may have softer PAW files.", "The reference was calculated at its measured structure."], "values": {"binding_energy_from_the_fermi_level_eV": 454.57, "binding_energy_shift_eV": 0.77, "initial_state_part_eV": 0.63, "screening_part_eV": 0.14, "counted_from": "the Fermi level", "reference_counted_from": "the Fermi level"}, "structure": {"cell": {"a": 3.115, "c": 4.391}, "sites": [["Ti", "1a", 0, 0, 0], ["Ta", "1d", 0.5, 0.5, 0.5], ["C", "1b", 0, 0, 0.5], ["C", "1c", 0.5, 0.5, 0]], "relaxed_in": "r²SCAN", "starting_structure": "an ordered model of a disordered alloy, made by putting other elements into a structure from the Materials Project or the Crystallography Open Database and relaxing it with the learned potential PET-OMat"}, "ground_state": {"method": "r²SCAN", "program": "our DFT code", "energy_above_hull_meV_per_atom": 0, "magnetic_order": "none"}, "repeats": [{"of": "a core-hole calculation", "report": ["Binding energies of Ti 2p3/2 by our DFT code in r²SCAN, with a hole in the same supercell and on the same scale: Ti 454.61 eV. Their zero is corrected by VASP's finer mesh of k-points, so this doesn't check where that lies. Less VASP's initial-state estimate, they leave a mean screening shift of +0.18 eV. Whether the crystal is treated as a metal is taken from VASP."], "run_times": {"this_calculation": ["Our DFT code, r²SCAN ΔSCF core-level binding energy from a ground state and a core-hole run, 2 runs (4×4×4 k-mesh): 14 s (32 atoms) and 53 s (36 atoms) on 16 vCPUs (AMD EPYC)."]}}], "run_times": {"this_property": ["Its runs, timed or not, include those on its reference."]}}